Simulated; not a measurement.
{"series": "Binding of L, with a charge of −1, to give Mn(III) with 2 × L, at a net charge of +1", "what_changes": "the ligand L", "about": "These values are gathered from the members' own records, and the series may have further members that aren't given here. A pair of members is compared in the methods that have both. The methods disagree on it if two put it in opposite orders, each by more than any stated margin, and it's otherwise too close to tell if one is within that margin. Signs are counted likewise. A percentage is null where the mean size is within the margin. Agreement between methods doesn't show that they're right.", "quantities": [{"quantity": "log₁₀ K of binding, with 12 outer waters", "methods_and_checks": ["Single points in def2-TZVPD and SMD water, with any CCSD(T) in a local approximation (DLPNO) and near its basis limit, on B3LYP-D4's structures and vibrations of the lowest forms that a learned potential proposed, at 25 °C. Any CCSD(T) has ωB97M-V's outer waters. All methods share their arrangements, which scatter by about 6 kJ/mol a solute, so small differences between members may be chance. Against 553 binding constants that were measured, or follow from measured constants, ωB97M-V's values with 12 outer waters were 2.5 powers of ten off on average (50% of their mean size), with a mean error of +1.8. The other methods' average misses were: PBE0-D3(BJ) 3.3, r²SCAN-D4 2.9, CCSD(T) 2.5 (on 131). Between like-charged cases that differ only in the ion or the ligand, the 2741 changes were off by 67% of their measured mean size, and 92% of the 1754 of a power of ten or more had the right sign. Within one oxidation state, the 2708 changes were off by 67% of their measured mean size, and 92% of the 1736 of a power of ten or more had the right sign. The check of ωB97M-V, whose marks were 2 powers of ten, 50% and 85%, was missed."], "members": [{"member": "chloride, as Cl⁻", "note": "[MnCl(H₂O)₅]²⁺ + Cl⁻ ⇌ [MnCl₂(H₂O)₄]⁺ + H₂O.", "ωB97M-V": -1.2, "PBE0-D3(BJ)": -1.4, "r²SCAN-D4": -1.6}, {"member": "fluoride, as F⁻", "note": "[MnF(H₂O)₅]²⁺ + F⁻ ⇌ [MnF₂(H₂O)₄]⁺ + H₂O.", "ωB97M-V": 6.0, "PBE0-D3(BJ)": 5.2, "r²SCAN-D4": 6.0}, {"member": "peroxide, as HO₂⁻", "note": "[Mn(HO₂)(H₂O)₅]²⁺ + HO₂⁻ ⇌ [Mn(HO₂)₂(H₂O)₄]⁺ + H₂O. Its record lists a doubt.", "ωB97M-V": 8.1, "PBE0-D3(BJ)": 7.5, "r²SCAN-D4": 7.9}], "agreement": {"margin": 0.5, "all methods": {"on_each_member's_sign": {"agree": 3, "disagree": 0}, "on_each_pair's_order": {"agree": 3, "disagree": 0}}, "PBE0-D3(BJ) against ωB97M-V": {"on_each_member's_sign": {"agree": 3, "disagree": 0}, "on_each_pair's_order": {"agree": 3, "disagree": 0}, "mean_difference": -0.533, "mean_absolute_difference_as_percent_of_the_mean_size": 10.5, "mean_absolute_difference_in_changes_between_members_as_percent_of_their_mean_size": 6.5}, "r²SCAN-D4 against ωB97M-V": {"on_each_member's_sign": {"agree": 3, "disagree": 0}, "on_each_pair's_order": {"agree": 3, "disagree": 0}, "mean_difference": -0.2, "mean_absolute_difference_as_percent_of_the_mean_size": 3.9, "mean_absolute_difference_in_changes_between_members_as_percent_of_their_mean_size": 4.3}}}, {"quantity": "log₁₀ K of binding, with no outer waters", "methods_and_checks": ["Single points in def2-TZVPD and SMD water, with any CCSD(T) in a local approximation (DLPNO) and near its basis limit, on B3LYP-D4's structures and vibrations of the lowest forms that a learned potential proposed, at 25 °C. Each species' form was chosen by ωB97M-V, allowing for outer waters, and so needn't be its lowest without them, or in another method. Against 553 binding constants that were measured, or follow from measured constants, ωB97M-V's values with no outer waters were 9.3 powers of ten off on average (185% of their mean size), with a mean error of +9.3. The other methods' average misses were: PBE0-D3(BJ) 10.0, r²SCAN-D4 10.1, LC-ωPBE-D3(BJ) 10.4, CCSD(T) 9.1 (on 188). Between like-charged cases that differ only in the ion or the ligand, the 2741 changes were off by 121% of their measured mean size, and 93% of the 1754 of a power of ten or more had the right sign. Within one oxidation state, the 2708 changes were off by 120% of their measured mean size, and 93% of the 1736 of a power of ten or more had the right sign. The check of ωB97M-V, whose marks were 2 powers of ten, 50% and 85%, was missed."], "members": [{"member": "chloride, as Cl⁻", "note": "[MnCl(H₂O)₅]²⁺ + Cl⁻ ⇌ [MnCl₂(H₂O)₄]⁺ + H₂O.", "ωB97M-V": 12.4, "PBE0-D3(BJ)": 13.5, "r²SCAN-D4": 13.9, "LC-ωPBE-D3(BJ)": 13.0}, {"member": "fluoride, as F⁻", "note": "[MnF(H₂O)₅]²⁺ + F⁻ ⇌ [MnF₂(H₂O)₄]⁺ + H₂O.", "ωB97M-V": 25.1, "PBE0-D3(BJ)": 25.1, "r²SCAN-D4": 26.6, "LC-ωPBE-D3(BJ)": 24.3}, {"member": "peroxide, as HO₂⁻", "note": "[Mn(HO₂)(H₂O)₅]²⁺ + HO₂⁻ ⇌ [Mn(HO₂)₂(H₂O)₄]⁺ + H₂O. Its record lists a doubt.", "ωB97M-V": 18.3, "PBE0-D3(BJ)": 18.9, "r²SCAN-D4": 20.8, "LC-ωPBE-D3(BJ)": 18.4}], "agreement": {"margin": 0.5, "all methods": {"on_each_member's_sign": {"agree": 3, "disagree": 0}, "on_each_pair's_order": {"agree": 3, "disagree": 0}}, "PBE0-D3(BJ) against ωB97M-V": {"on_each_member's_sign": {"agree": 3, "disagree": 0}, "on_each_pair's_order": {"agree": 3, "disagree": 0}, "mean_difference": 0.567, "mean_absolute_difference_as_percent_of_the_mean_size": 3.0, "mean_absolute_difference_in_changes_between_members_as_percent_of_their_mean_size": 8.7}, "r²SCAN-D4 against ωB97M-V": {"on_each_member's_sign": {"agree": 3, "disagree": 0}, "on_each_pair's_order": {"agree": 3, "disagree": 0}, "mean_difference": 1.83, "mean_absolute_difference_as_percent_of_the_mean_size": 9.9, "mean_absolute_difference_in_changes_between_members_as_percent_of_their_mean_size": 7.9}, "LC-ωPBE-D3(BJ) against ωB97M-V": {"on_each_member's_sign": {"agree": 3, "disagree": 0}, "on_each_pair's_order": {"agree": 3, "disagree": 0}, "mean_difference": -0.0333, "mean_absolute_difference_as_percent_of_the_mean_size": 2.7, "mean_absolute_difference_in_changes_between_members_as_percent_of_their_mean_size": 11.0}}}, {"quantity": "the product's shortest bond from the centre to that ligand, in Å", "methods_and_checks": ["B3LYP-D4 in C-PCM water, with no outer waters. Each species' form was chosen by ωB97M-V, allowing for outer waters, and so needn't be its lowest without them, or in another method."], "members": [{"member": "chloride, as Cl⁻", "note": "In [MnCl₂(H₂O)₄]⁺.", "B3LYP-D4": 2.24}, {"member": "fluoride, as F⁻", "note": "In [MnF₂(H₂O)₄]⁺.", "B3LYP-D4": 1.792}, {"member": "peroxide, as HO₂⁻", "note": "In [Mn(HO₂)₂(H₂O)₄]⁺.", "B3LYP-D4": 1.884}]}]}